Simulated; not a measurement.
{"formula": "Zr5Bi", "space_group": "P-62m", "property": "Bader charges", "method": {"name": "r²SCAN, with Bader's analysis of the density", "program": "our DFT code", "known_error": "In our tests on over 100 crystals, our DFT code's and VASP's mean charges of an element differed by 0.01 e in the median, and by about 0.3 e at most, in perchlorates, where our DFT code's match a calculation with all the electrons."}, "notes": ["Sites are numbered by element in the order of the structure's list, and are given only where an element's atoms differ by 0.05 e or more.", "A Bader charge is not an oxidation state: in a salt it's usually smaller, and in an alloy it also counts how the atoms share the space.", "Our own script averages the atoms' charges, and gives any maximum of the density on a bond between two like atoms of a non-metal or metalloid to those atoms.", "Electrons between the atoms, as in an electride, count as an atom's unless the density has a maximum there.", "The values leave out spin–orbit coupling."], "caution": "The crystal's structure or ground state is in some doubt; see the notes after the results.", "values": {"mean_charges_e": {"Zr": 0.27, "Bi": -1.36}, "charges_of_unlike_sites_e": {"Zr1": 0.19, "Zr2": 0.33}, "mean_basin_volumes_Å3": {"Zr": 22.0, "Bi": 30.6}}, "structure": {"cell": {"a": 5.578, "c": 5.212}, "sites": [["Zr", "2c", "1/3", "2/3", 0], ["Zr", "3g", 0.3203, 0, 0.5], ["Bi", "1a", 0, 0, 0]], "relaxed_in": "r²SCAN", "starting_structure": "a calculated one from the Open Quantum Materials Database"}, "ground_state": {"method": "r²SCAN", "program": "our DFT code", "energy_above_hull_meV_per_atom": 115, "magnetic_order": "ferromagnetic", "kind_of_order_is_decided_in_this_method": false}, "notes_on_the_results": {"notes": ["The remaining notes are on the crystal's structure and ground state.", "Another structure of this formula, one from Alexandria in space group Cmmm, lies 61 meV per atom below the crystal.", "The magnetic order is undecided, since the lowest states are too close to rank with confidence. DFT often gives a metal weak moments that the real one lacks, so this one's may not be real."]}, "run_times": {"this_property": ["Our DFT code, r²SCAN single point with Bader charges (6 atoms, 810 k-points, spin-polarised): 2.6 min on 4 vCPUs (Intel Xeon)."]}}